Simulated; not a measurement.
{"material": "amorphous SiO₂/largely crystalline HfO₂ with an oxide layer of 50% Ge and 50% Ra", "family": "dipole layers between amorphous silica and largely crystalline hafnia", "design": {"dopant": "Ra", "codopant": "Ge", "share": 50}, "added_cations_1e14_per_cm2": {"Ge": 3.63, "Ra": 3.63}, "method": "Learned potentials made this structure. NEP89 quenched the two films, and PET-MAD relaxed them, and then, with every mass set to 25 u, melted the middle of the stack at 5000 K, held it at 3200 K for 4.5 ps, cooled it to 1400 K in 9 ps and then to 100 K, and relaxed it. r²SCAN at 500 eV (PAW, Γ point, dipole correction) then relaxed it for up to 12 steps, towards 0.12 eV/Å. Atoms tagged 0 stayed where the potentials put them, and those tagged 2 moved as one body. The undoped stacks' and crystalline oxides' values were calculated beforehand in the DFT code, with the same PAW files. A threshold shift is the vacuum step of a blank, which is the same stack with a layer of HfO₂, less this stack's.", "check_against_measurements": "This method missed its check: for six elements, differences between mean shifts were 0.32 V off, where 0.25 was allowed and predicting no change gives 0.44. That supports a large change's direction, and not its size. The other quantities are unchecked. No measured shift was compared for Ge. No measured shift was compared for Ra.", "limits": "There is no silicon channel, gate metal or fixed charge, and the layer was put at the interface by hand. The potentials have no explicit long-range electrostatics. PET-MAD's energies favour large dipoles more than r²SCAN's do, so it probably exaggerates differences between layers. The slab's free faces can set its gap. The melt's height is fixed by an assumed volume for each oxide, which the added thickness mostly repeats.", "note": "This is one small glass. Its step scatters from glass to glass by 0.6 to 1.2 V, depending on the layer, so only the mean of many is a prediction. A state's shares are as the DFT code divides it among the atoms, and another division would give other shares.", "zero_of_the_shifts": "The blank only adds HfO₂ to HfO₂, which should shift nothing, yet its vacuum step lies 0.26 ± 0.05 V from that of the stack with no layer, for an unknown cause. So the zero of these shifts is unsure by about that much, and those from the blank were mostly more negative than the measured ones.", "threshold_shift_of_all_cells_V": {"mean": -0.895, "standard_error": 0.082, "cells": 118, "mean_from_the_stack_with_no_layer": -0.644}, "r2SCAN": {"vacuum_step_hafnia_less_silica_eV": -0.479, "slab_gap_eV": 3.286, "highest_filled_state_shares": {"O": 0.9, "Si": 0.03, "Hf": 0.02, "Ge": 0.0, "Ra": 0.05}, "lowest_empty_state_shares": {"O": 0.61, "Si": 0.06, "Hf": 0.03, "Ge": 0.25, "Ra": 0.04}, "threshold_shift_V": -1.343, "largest_force_left_eV_per_angstrom": 0.09, "dopants": {"Ge": {"effective_coordination_number": 3.91, "oxygen_bond_angstrom": 1.752, "share_of_its_oxygens_on_Si": 0.5, "share_of_its_oxygens_on_Hf": 0.21}, "Ra": {"effective_coordination_number": 5.55, "oxygen_bond_angstrom": 2.758, "share_of_its_oxygens_on_Si": 0.24, "share_of_its_oxygens_on_Hf": 0.59}}, "Si_O_Si_bridges": 43, "oxygens_on_one_Si": 10, "O_O_bonds": 0}, "structure_from_the_learned_potentials": {"cell_angstrom": [10.5, 10.5, 29.0], "elements": "O O Si O O O O O O Si Si Si Si O O Si O Si O O O Si Si O O Si O O Si O O O O Si O Si Si O O Si O O O O O O O O Si O O O Si O O O O Si Si Si Si O Si Si O O O O O Si O O Hf O O Hf O Hf Hf O O O Hf Hf O O Hf O Hf O Hf O O O Hf O Hf O O O O O Hf O O O O O O O O O O O O O O O O Hf O O Hf Hf O O O Hf O O Hf Hf O O O Hf O O Hf Hf O Hf Hf Hf O Ge O O O O O Ge Ge O O Ra O Ra Ra Ra O O Ge O", "tags": "11001001010010001110111011101010100111100110100101100101011000010011101021212121212121112222221211111221222211121111211111121122221122221221212211111111111111111111", "positions_angstrom": [[1.854, 2.336, 10.154], [4.254, 8.728, 9.654], [0.344, 5.976, 6.012], [9.718, 9.804, 5.2], [3.918, 4.463, 10.017], [4.152, 6.838, 7.699], [7.251, 0.693, 5.085], [1.444, 5.586, 14.447], [0.529, 8.757, 7.319], [6.717, 10.426, 11.17], [0.458, 9.596, 8.691], [3.5, 6.407, 6.272], [7.206, 6.368, 10.137], [6.832, 5.11, 6.562], [0.654, 3.058, 7.743], [5.507, 4.121, 6.43], [6.81, 10.469, 9.564], [8.866, 8.643, 10.752], [7.842, 5.507, 8.946], [6.113, 8.684, 7.704], [2.984, 8.727, 11.966], [5.032, 3.397, 9.506], [9.355, 6.097, 12.12], [4.323, 5.068, 5.815], [8.051, 9.656, 11.738], [2.855, 8.358, 10.4], [9.337, 6.053, 13.736], [5.189, 3.599, 7.938], [0.647, 2.106, 9.064], [5.562, 2.706, 5.558], [7.813, 5.91, 11.575], [8.28, 10.356, 7.288], [3.27, 3.219, 12.425], [6.818, 10.139, 7.971], [4.544, 0.043, 5.168], [3.134, 2.136, 11.145], [4.158, 5.901, 10.679], [5.411, 9.762, 11.853], [9.676, 9.456, 9.648], [5.759, 1.071, 5.722], [3.595, 9.379, 7.319], [8.344, 3.388, 12.222], [4.399, 2.031, 10.108], [9.48, 6.137, 6.941], [10.077, 6.315, 16.281], [8.721, 3.647, 7.292], [3.735, 7.748, 5.31], [1.653, 9.072, 9.652], [0.486, 8.895, 5.685], [9.863, 2.436, 10.035], [9.786, 7.587, 11.582], [1.92, 6.02, 6.489], [4.563, 8.34, 8.123], [0.221, 2.319, 12.877], [1.916, 9.595, 5.24], [6.405, 3.593, 10.373], [0.292, 7.362, 5.115], [3.916, 9.956, 12.498], [6.864, 2.983, 11.811], [8.717, 0.44, 5.816], [3.476, 9.358, 5.69], [0.119, 4.393, 5.533], [10.071, 3.192, 6.527], [10.445, 5.56, 14.885], [9.642, 1.796, 5.815], [0.574, 0.648, 8.315], [2.832, 6.741, 10.336], [4.009, 9.991, 14.076], [5.597, 6.407, 10.126], [8.234, 5.179, 7.429], [7.72, 7.873, 9.912], [5.866, 0.78, 7.318], [6.646, 5.793, 22.389], [1.321, 2.626, 18.239], [4.897, 6.907, 22.098], [6.753, 6.883, 18.471], [6.645, 4.42, 23.861], [4.892, 4.288, 19.801], [1.398, 3.13, 23.489], [8.395, 7.972, 18.116], [3.148, 4.42, 23.86], [3.404, 2.985, 19.517], [8.397, 8.38, 23.485], [3.032, 1.244, 18.422], [1.4, 9.635, 21.902], [1.27, 0.098, 18.278], [8.442, 4.124, 19.764], [10.143, 5.476, 20.12], [3.146, 5.793, 22.386], [3.146, 9.67, 23.861], [10.147, 0.547, 22.385], [10.147, 4.423, 23.862], [3.147, 1.98, 23.915], [6.647, 7.229, 23.914], [1.331, 9.278, 19.82], [1.398, 4.384, 21.905], [10.114, 6.697, 18.315], [3.261, 6.904, 16.4], [3.073, 8.215, 20.006], [4.666, 5.164, 17.894], [6.716, 0.257, 20.291], [8.395, 4.385, 21.906], [8.397, 3.129, 23.488], [6.7, 8.264, 20.001], [10.147, 1.981, 23.913], [3.146, 7.229, 23.911], [4.897, 1.658, 22.098], [10.147, 7.232, 23.913], [3.21, 1.062, 16.519], [0.431, 1.282, 15.518], [6.133, 2.086, 16.828], [8.395, 9.634, 21.901], [10.116, 8.176, 19.938], [10.125, 0.255, 20.259], [6.519, 3.066, 19.764], [4.972, 0.274, 18.426], [8.396, 6.909, 22.097], [3.178, 5.503, 20.212], [6.571, 5.592, 20.152], [6.787, 1.465, 18.546], [3.091, 0.204, 20.243], [8.536, 2.733, 18.206], [10.144, 1.495, 18.643], [6.646, 0.544, 22.388], [8.317, 5.422, 18.237], [10.166, 2.952, 20.092], [10.146, 9.673, 23.854], [1.398, 8.38, 23.485], [4.896, 9.631, 21.904], [1.398, 1.661, 22.098], [8.419, 9.346, 19.776], [1.414, 4.074, 19.753], [4.898, 4.382, 21.903], [6.648, 1.979, 23.914], [6.648, 9.67, 23.86], [4.897, 8.377, 23.487], [4.889, 7.817, 18.354], [8.397, 1.66, 22.097], [3.146, 0.544, 22.389], [3.01, 6.818, 18.514], [1.396, 6.909, 22.096], [4.9, 9.328, 19.828], [10.146, 5.795, 22.389], [4.898, 3.128, 23.487], [6.31, 6.586, 16.322], [4.417, 4.355, 13.162], [8.212, 1.738, 14.609], [3.096, 0.726, 11.893], [4.324, 5.84, 12.306], [1.346, 7.936, 18.116], [10.354, 4.956, 11.491], [9.956, 3.239, 11.589], [4.692, 5.994, 16.217], [1.437, 5.376, 18.249], [6.728, 1.395, 11.814], [1.881, 9.472, 15.596], [5.964, 3.551, 13.054], [7.453, 4.051, 15.812], [6.251, 0.038, 15.307], [2.185, 3.407, 15.809], [8.434, 0.216, 18.239], [10.004, 3.903, 15.116], [9.869, 2.141, 14.473], [4.506, 4.72, 14.912]]}, "structure_after_r2SCAN": {"cell_angstrom": [10.5, 10.5, 29.0], "elements": "O O Si O O O O O O Si Si Si Si O O Si O Si O O O Si Si O O Si O O Si O O O O Si O Si Si O O Si O O O O O O O O Si O O O Si O O O O Si Si Si Si O Si Si O O O O O Si O O Hf O O Hf O Hf Hf O O O Hf Hf O O Hf O Hf O Hf O O O Hf O Hf O O O O O Hf O O O O O O O O O O O O O O O O Hf O O Hf Hf O O O Hf O O Hf Hf O O O Hf O O Hf Hf O Hf Hf Hf O Ge O O O O O Ge Ge O O Ra O Ra Ra Ra O O Ge O", "tags": "11001001010010001110111011101010100111100110100101100101011000010011101021212121212121112222221211111221222211121111211111121122221122221221212211111111111111111111", "positions_angstrom": [[1.804, 2.193, 10.168], [4.246, 8.721, 9.646], [0.344, 5.976, 6.012], [9.718, 9.804, 5.2], [3.829, 4.42, 9.959], [4.152, 6.838, 7.699], [7.251, 0.693, 5.085], [1.201, 5.205, 14.363], [0.529, 8.757, 7.319], [6.715, 10.38, 11.157], [0.458, 9.596, 8.691], [3.5, 6.407, 6.272], [7.125, 6.345, 10.128], [6.832, 5.11, 6.562], [0.654, 3.058, 7.743], [5.507, 4.121, 6.43], [6.82, 10.444, 9.55], [8.84, 8.592, 10.743], [7.811, 5.53, 8.924], [6.113, 8.684, 7.704], [2.998, 8.63, 11.952], [4.959, 3.36, 9.486], [9.26, 6.002, 12.09], [4.323, 5.068, 5.815], [8.096, 9.678, 11.706], [2.845, 8.332, 10.384], [9.184, 5.876, 13.683], [5.189, 3.599, 7.938], [0.624, 2.093, 9.055], [5.562, 2.706, 5.558], [7.719, 5.85, 11.543], [8.28, 10.356, 7.288], [3.157, 3.107, 12.333], [6.818, 10.139, 7.971], [4.544, 0.043, 5.168], [3.111, 1.987, 11.119], [4.074, 5.844, 10.648], [5.486, 9.604, 11.857], [9.666, 9.356, 9.608], [5.759, 1.071, 5.722], [3.595, 9.379, 7.319], [8.273, 3.321, 12.138], [4.332, 1.972, 10.023], [9.48, 6.137, 6.941], [9.768, 5.839, 16.216], [8.721, 3.647, 7.292], [3.735, 7.748, 5.31], [1.658, 9.1, 9.655], [0.486, 8.895, 5.685], [9.802, 2.448, 9.932], [9.703, 7.516, 11.601], [1.92, 6.02, 6.489], [4.563, 8.34, 8.123], [0.137, 2.143, 12.684], [1.916, 9.595, 5.24], [6.332, 3.574, 10.329], [0.292, 7.362, 5.115], [3.988, 9.799, 12.53], [6.786, 2.938, 11.76], [8.717, 0.44, 5.816], [3.476, 9.358, 5.69], [0.119, 4.393, 5.533], [10.071, 3.192, 6.527], [10.201, 5.168, 14.805], [9.642, 1.796, 5.815], [0.574, 0.648, 8.315], [2.784, 6.722, 10.251], [4.112, 9.709, 14.088], [5.518, 6.364, 10.108], [8.234, 5.179, 7.429], [7.636, 7.861, 9.949], [5.866, 0.78, 7.318], [6.302, 5.159, 22.269], [0.955, 2.07, 18.139], [4.553, 6.272, 21.978], [6.458, 6.291, 18.399], [6.3, 3.786, 23.742], [4.535, 3.714, 19.674], [1.054, 2.495, 23.37], [8.078, 7.392, 18.021], [2.804, 3.786, 23.74], [3.037, 2.427, 19.448], [8.053, 7.745, 23.365], [2.67, 0.708, 18.35], [1.056, 9.0, 21.783], [0.942, -0.47, 18.145], [8.078, 3.506, 19.631], [9.806, 4.86, 20.006], [2.802, 5.159, 22.267], [2.802, 9.036, 23.741], [9.803, -0.088, 22.265], [9.803, 3.788, 23.742], [2.803, 1.345, 23.796], [6.303, 6.595, 23.794], [0.996, 8.702, 19.69], [1.054, 3.75, 21.786], [9.795, 6.125, 18.222], [2.99, 6.48, 16.325], [2.733, 7.634, 19.9], [4.342, 4.577, 17.75], [6.41, -0.352, 20.16], [8.051, 3.75, 21.787], [8.053, 2.495, 23.369], [6.387, 7.66, 19.918], [9.803, 1.347, 23.794], [2.802, 6.594, 23.792], [4.553, 1.024, 21.979], [9.803, 6.598, 23.793], [2.922, 0.701, 16.487], [0.243, 0.852, 15.184], [6.069, 1.181, 16.502], [8.051, 9.0, 21.781], [9.786, 7.579, 19.853], [9.79, -0.35, 20.148], [6.109, 2.474, 19.463], [4.602, -0.288, 18.368], [8.052, 6.274, 21.978], [2.829, 4.93, 20.099], [6.242, 4.964, 20.06], [6.448, 0.807, 18.33], [2.729, -0.402, 20.156], [8.211, 2.128, 18.098], [9.81, 0.918, 18.551], [6.302, -0.091, 22.269], [7.989, 4.832, 18.142], [9.81, 2.35, 20.011], [9.802, 9.038, 23.735], [1.054, 7.745, 23.366], [4.552, 8.997, 21.784], [1.054, 1.026, 21.978], [8.092, 8.752, 19.66], [1.054, 3.495, 19.631], [4.554, 3.748, 21.784], [6.304, 1.345, 23.795], [6.303, 9.036, 23.74], [4.553, 7.743, 23.368], [4.576, 7.192, 18.319], [8.052, 1.026, 21.978], [2.802, -0.091, 22.27], [2.653, 6.259, 18.407], [1.052, 6.275, 21.977], [4.57, 8.737, 19.716], [9.802, 5.16, 22.27], [4.554, 2.494, 23.367], [6.054, 6.104, 16.268], [4.274, 4.22, 13.095], [8.077, 1.343, 14.228], [3.228, 0.605, 11.903], [4.195, 5.736, 12.273], [1.007, 7.374, 18.024], [10.265, 4.905, 11.4], [9.888, 3.19, 11.518], [4.423, 5.568, 16.179], [1.107, 4.807, 18.132], [6.593, 1.361, 11.723], [1.774, 9.096, 15.434], [5.873, 3.524, 12.968], [7.136, 3.441, 15.724], [6.665, -0.75, 14.976], [1.941, 2.982, 15.706], [8.132, -0.408, 18.088], [9.714, 3.535, 14.933], [9.712, 1.819, 14.222], [4.254, 4.358, 14.842]]}, "run_times": ["melt and quench of 2 cells with the learned potential PET-MAD, 64 runs (164 atoms): 2,034 to 4,594 s each on 4 vCPUs (AMD EPYC, Intel Xeon).", "r²SCAN relaxation, 128 runs (164 atoms): 271 to 3,019 s each on 16 vCPUs (AMD EPYC, Intel Xeon).", "HSE06 single point, 4 runs (164 atoms): 438 to 837 s each on 16 vCPUs (AMD EPYC, Intel Xeon)."]}